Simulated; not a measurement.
{"formula": "ScRh4B4", "space_group": "P4_2/nmc", "property": "plasma frequency and Fermi velocity", "method": {"name": "r²SCAN", "program": "The DFT code and BoltzTraP2 26.3.1", "known_error": "In our tests on 28 metals, its plasma frequencies missed the measured ones by 13% in the median and were mostly too high, most of all in the magnets Fe and FeSn, at 1.7 and 2.6 times the measured."}, "notes": ["BoltzTraP2 interpolated the bands from 655 irreducible k-points. The sums over the Fermi surface are at 300 K, without spin–orbit coupling. The plasma frequency is Drude's, unscreened. All electrons are taken to have one mean free path λ, which isn't calculated. Correlations that make electrons heavier are left out."], "structure": {"origin_choice": 2, "cell": {"a": 5.268, "c": 7.286}, "sites": [["Sc", "2a", 0.75, 0.25, 0.75], ["Rh", "8g", 0.25, 0.5016, 0.6009], ["B", "8g", 0.25, 0.0793, 0.8962]], "relaxed_in": "r²SCAN", "starting_structure": "a calculated one from the Alexandria database"}, "values": {"plasma_frequency_eV": 3.62, "rms_fermi_velocity_1e5_m_per_s": 3.38, "resistivity_times_mean_free_path_1e-16_ohm_m2": 13.9, "lowest_plasma_frequency_eV": 3.21, "highest_plasma_frequency_eV": 3.81, "resistivity_times_mean_free_path_along_best_axis_1e-16_ohm_m2": 13.2, "resistivity_times_mean_free_path_along_worst_axis_1e-16_ohm_m2": 15.6}, "ground_state": {"method": "r²SCAN", "program": "dft", "energy_above_hull_meV_per_atom": 40, "magnetic_order": "none"}, "notes_on_the_results": {"notes": ["The plasma frequency is 3.81 eV in the ab plane and 3.21 along c, with a root mean square of 3.62. On their own k-mesh, these sums have 0.49 states per eV and atom at the Fermi level.", "The resistivity times λ is 13.2 × 10⁻¹⁶ Ω m² in the ab plane and 15.6 along c, with a harmonic mean of 13.9."]}, "run_times": {"this_property": ["r²SCAN single point with band energies, 7 runs (18 atoms, 216 k-points): from 7 s (bands at 50 k-points) to 30 s (bands at 320 k-points) on 16 vCPUs, summing to 2.1 min.", "BoltzTraP2, band interpolation and Boltzmann transport, 4 runs (18 atoms, 6 bands): from 3 s (50 irreducible k-points) to 6 s (655 irreducible k-points) on 4 vCPUs (AMD EPYC), summing to 18 s.", "Together these used 35 vCPU-minutes."]}}